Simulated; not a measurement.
{"series": "Wet etching by Br₂, as an oxidant, with 3 further water molecules: Zn(OH)(H₂O)₂ bound to a chalcogen", "what_changes": "the group that leaves", "about": "These values are gathered from the members' own records, and the series may have further members that aren't given here. A pair of members is compared in the methods that have both. The methods disagree on it if two put it in opposite orders, each by more than any stated margin, and it's otherwise too close to tell if one is within that margin. Signs are counted likewise. A percentage is null where the mean size is within the margin. Agreement between methods doesn't show that they're right.", "quantities": [{"quantity": "the free-energy barrier at 25 °C, in kJ/mol, as the largest rise from the separate reactants, their complex or an intermediate", "methods_and_checks": ["Each cluster is a free molecule, whose name gives the bond that breaks after a dash, or as atoms 1 and 2 of its SMILES, and one step's rate isn't a film's etch rate. The functionals' values are def2-TZVPD single points by PySCF 2.15.1, in SMD water unless another continuum is named, on B3LYP-D4's structures, which a learned potential proposed, and with B3LYP-D4's vibrations. Any CCSD(T) is Psi4 1.11's DLPNO, with MP2's correction to the basis limit and ωB97M-V's solvation. The separate reactants are the cluster alone, and the etchant with its waters, each at 1 mol/L but for water, which is pure. Every method's barrier is along the path whose top is the lowest found by ωB97M-V, though it may start from a minimum beside that path, and every method's highest free energy is on that same path, which needn't be the lowest by the other methods. These calculations missed their check against measurements. ωB97M-V's barriers are 13 kJ/mol (17%) off on average for molecules in water, and order 49 of 53 clearly different pairs rightly, but its differences are about as far off as the measured ones are large. Against films' etch rates it's 27 kJ/mol (30%) off for Si, Ge and their compounds, and 44 (54%) too low for metals' oxides. It orders only 24 of 35 clear pairs of films rightly, and wrongly makes nitride faster than silica in dilute HF, and Ge slower than Si in H₂O₂.", "A metal starts with at most four neighbours here, fewer than it has in many solids, and so may react far more easily than its film. Its levels include its uptake of water, which is taken to be fast, so they aren't like for like with a nonmetal's. It can take up only the case's own few waters, which it shares with any second metal, so it may still have too few.", "The products' complex is the lowest oxidised form that was found, which may lie further steps beyond the last saddle."], "members": [{"member": "Zn(OH)(H₂O)₂–SH", "note": "Oxidation in several steps. Its record lists a doubt.", "ωB97M-V": 50.0, "PBE0-D3(BJ)": 50.8, "r²SCAN-D4": 51.0, "LC-ωPBE-D3(BJ)": 53.1, "ωB97M-V in C-PCM": 46.5}, {"member": "Zn(OH)(H₂O)₂–SeH", "note": "Oxidation in several steps. Its record lists a doubt.", "ωB97M-V": 11.3, "r²SCAN-D4": 24.5, "LC-ωPBE-D3(BJ)": 8.4}, {"member": "Zn(OH)(H₂O)₂–TeH", "note": "Oxidation in several steps. Its record lists a doubt.", "ωB97M-V": 15.1, "PBE0-D3(BJ)": 24.3, "r²SCAN-D4": 17.7, "LC-ωPBE-D3(BJ)": 18.2, "ωB97M-V in C-PCM": 6.1}]}, {"quantity": "the path's highest free energy above the separate reactants at 25 °C, in kJ/mol", "methods_and_checks": ["Each cluster is a free molecule, whose name gives the bond that breaks after a dash, or as atoms 1 and 2 of its SMILES, and one step's rate isn't a film's etch rate. The functionals' values are def2-TZVPD single points by PySCF 2.15.1, in SMD water unless another continuum is named, on B3LYP-D4's structures, which a learned potential proposed, and with B3LYP-D4's vibrations. Any CCSD(T) is Psi4 1.11's DLPNO, with MP2's correction to the basis limit and ωB97M-V's solvation. The separate reactants are the cluster alone, and the etchant with its waters, each at 1 mol/L but for water, which is pure. Every method's barrier is along the path whose top is the lowest found by ωB97M-V, though it may start from a minimum beside that path, and every method's highest free energy is on that same path, which needn't be the lowest by the other methods. These calculations missed their check against measurements. ωB97M-V's barriers are 13 kJ/mol (17%) off on average for molecules in water, and order 49 of 53 clearly different pairs rightly, but its differences are about as far off as the measured ones are large. Against films' etch rates it's 27 kJ/mol (30%) off for Si, Ge and their compounds, and 44 (54%) too low for metals' oxides. It orders only 24 of 35 clear pairs of films rightly, and wrongly makes nitride faster than silica in dilute HF, and Ge slower than Si in H₂O₂.", "A metal starts with at most four neighbours here, fewer than it has in many solids, and so may react far more easily than its film. Its levels include its uptake of water, which is taken to be fast, so they aren't like for like with a nonmetal's. It can take up only the case's own few waters, which it shares with any second metal, so it may still have too few.", "The products' complex is the lowest oxidised form that was found, which may lie further steps beyond the last saddle."], "members": [{"member": "Zn(OH)(H₂O)₂–SH", "ωB97M-V": 14.8, "PBE0-D3(BJ)": 4.4, "r²SCAN-D4": 4.3, "LC-ωPBE-D3(BJ)": 12.1, "ωB97M-V in C-PCM": -1.7}, {"member": "Zn(OH)(H₂O)₂–SeH", "ωB97M-V": 11.3, "PBE0-D3(BJ)": 1.2, "r²SCAN-D4": 0.3, "LC-ωPBE-D3(BJ)": 8.4, "ωB97M-V in C-PCM": -4.3}, {"member": "Zn(OH)(H₂O)₂–TeH", "ωB97M-V": 15.1, "PBE0-D3(BJ)": 4.4, "r²SCAN-D4": 2.8, "LC-ωPBE-D3(BJ)": 12.6, "ωB97M-V in C-PCM": 0.6}], "agreement": {"margin": 4.0, "all methods": {"on_each_member's_sign": {"agree": 0, "disagree": 1, "too_close_to_tell": 2}, "on_each_pair's_order": {"agree": 0, "disagree": 0, "too_close_to_tell": 3}}, "PBE0-D3(BJ) against ωB97M-V": {"on_each_member's_sign": {"agree": 2, "disagree": 0, "too_close_to_tell": 1}, "on_each_pair's_order": {"agree": 0, "disagree": 0, "too_close_to_tell": 3}, "mean_difference": -10.4, "mean_absolute_difference_as_percent_of_the_mean_size": 75.7, "mean_absolute_difference_in_changes_between_members_as_percent_of_their_mean_size": null}, "r²SCAN-D4 against ωB97M-V": {"on_each_member's_sign": {"agree": 1, "disagree": 0, "too_close_to_tell": 2}, "on_each_pair's_order": {"agree": 0, "disagree": 0, "too_close_to_tell": 3}, "mean_difference": -11.3, "mean_absolute_difference_as_percent_of_the_mean_size": 82.0, "mean_absolute_difference_in_changes_between_members_as_percent_of_their_mean_size": null}, "LC-ωPBE-D3(BJ) against ωB97M-V": {"on_each_member's_sign": {"agree": 3, "disagree": 0}, "on_each_pair's_order": {"agree": 0, "disagree": 0, "too_close_to_tell": 3}, "mean_difference": -2.7, "mean_absolute_difference_as_percent_of_the_mean_size": 19.7, "mean_absolute_difference_in_changes_between_members_as_percent_of_their_mean_size": null}, "ωB97M-V in C-PCM against ωB97M-V": {"on_each_member's_sign": {"agree": 0, "disagree": 1, "too_close_to_tell": 2}, "on_each_pair's_order": {"agree": 0, "disagree": 0, "too_close_to_tell": 3}, "mean_difference": -15.5, "mean_absolute_difference_as_percent_of_the_mean_size": 113.1, "mean_absolute_difference_in_changes_between_members_as_percent_of_their_mean_size": null}}}, {"quantity": "the free energy of the whole reaction with the neutral reagent, between separate molecules with no explicit water at 25 °C, in kJ/mol", "methods_and_checks": ["Each cluster is a free molecule, whose name gives the bond that breaks after a dash, or as atoms 1 and 2 of its SMILES, and one step's rate isn't a film's etch rate. The functionals' values are def2-TZVPD single points by PySCF 2.15.1, in SMD water unless another continuum is named, on B3LYP-D4's structures, which a learned potential proposed, and with B3LYP-D4's vibrations. Any CCSD(T) is Psi4 1.11's DLPNO, with MP2's correction to the basis limit and ωB97M-V's solvation. The separate reactants are the cluster alone, and the etchant with its waters, each at 1 mol/L but for water, which is pure.", "Against eight measured equilibria, ωB97M-V's net reactions are 28 kJ/mol (109%) too favourable for the four in which HF replaces a borate's OH, and 6 (47%) off on average for the rest."], "members": [{"member": "Zn(OH)(H₂O)₂–SH", "ωB97M-V": -99.7, "PBE0-D3(BJ)": -97.5, "r²SCAN-D4": -97.4, "LC-ωPBE-D3(BJ)": -99.6, "CCSD(T)": -95.5, "ωB97M-V in C-PCM": -99.3}, {"member": "Zn(OH)(H₂O)₂–SeH", "ωB97M-V": -122.8, "PBE0-D3(BJ)": -119.5, "r²SCAN-D4": -120.7, "LC-ωPBE-D3(BJ)": -120.6, "CCSD(T)": -119.8, "ωB97M-V in C-PCM": -115.6}, {"member": "Zn(OH)(H₂O)₂–TeH", "ωB97M-V": -168.8, "PBE0-D3(BJ)": -164.0, "r²SCAN-D4": -167.7, "LC-ωPBE-D3(BJ)": -167.8, "CCSD(T)": -166.0, "ωB97M-V in C-PCM": -156.0}], "agreement": {"margin": 4.0, "all methods": {"on_each_member's_sign": {"agree": 3, "disagree": 0}, "on_each_pair's_order": {"agree": 3, "disagree": 0}}, "PBE0-D3(BJ) against ωB97M-V": {"on_each_member's_sign": {"agree": 3, "disagree": 0}, "on_each_pair's_order": {"agree": 3, "disagree": 0}, "mean_difference": 3.43, "mean_absolute_difference_as_percent_of_the_mean_size": 2.6, "mean_absolute_difference_in_changes_between_members_as_percent_of_their_mean_size": 3.8}, "r²SCAN-D4 against ωB97M-V": {"on_each_member's_sign": {"agree": 3, "disagree": 0}, "on_each_pair's_order": {"agree": 3, "disagree": 0}, "mean_difference": 1.83, "mean_absolute_difference_as_percent_of_the_mean_size": 1.4, "mean_absolute_difference_in_changes_between_members_as_percent_of_their_mean_size": 1.7}, "LC-ωPBE-D3(BJ) against ωB97M-V": {"on_each_member's_sign": {"agree": 3, "disagree": 0}, "on_each_pair's_order": {"agree": 3, "disagree": 0}, "mean_difference": 1.1, "mean_absolute_difference_as_percent_of_the_mean_size": 0.8, "mean_absolute_difference_in_changes_between_members_as_percent_of_their_mean_size": 3.0}, "CCSD(T) against ωB97M-V": {"on_each_member's_sign": {"agree": 3, "disagree": 0}, "on_each_pair's_order": {"agree": 3, "disagree": 0}, "mean_difference": 3.33, "mean_absolute_difference_as_percent_of_the_mean_size": 2.6, "mean_absolute_difference_in_changes_between_members_as_percent_of_their_mean_size": 2.0}, "ωB97M-V in C-PCM against ωB97M-V": {"on_each_member's_sign": {"agree": 3, "disagree": 0}, "on_each_pair's_order": {"agree": 3, "disagree": 0}, "mean_difference": 6.8, "mean_absolute_difference_as_percent_of_the_mean_size": 5.2, "mean_absolute_difference_in_changes_between_members_as_percent_of_their_mean_size": 17.9}}}]}